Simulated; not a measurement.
{"formula": "Fe3RhPd2", "space_group": "Cmmm", "property": "plasma frequency and Fermi velocity", "method": {"name": "r²SCAN", "program": "The DFT code and BoltzTraP2 26.3.1", "known_error": "In our tests on 28 metals, its plasma frequencies missed the measured ones by 13% in the median and were mostly too high, most of all in the magnets Fe and FeSn, at 1.7 and 2.6 times the measured."}, "notes": ["BoltzTraP2 interpolated the bands from 1035 irreducible k-points. The sums over the Fermi surface are at 300 K, without spin–orbit coupling. The plasma frequency is Drude's, unscreened. All electrons are taken to have one mean free path λ, which isn't calculated. Correlations that make electrons heavier are left out.", "These are the figures of the magnetic order that is given, and can change much with that order.", "The remaining notes are on the crystal's structure and ground state.", "r²SCAN puts the magnetic metals Cr, Fe and Co too low in energy beside many of their compounds, so one that has been made can seem unstable, most of all where that element is among its competing phases.", "r²SCAN can give a metal moments that are too large, or that the real one lacks, and can choose the wrong order."], "caution": "The crystal's structure or ground state is in some doubt; see the notes after the results.", "values": {"plasma_frequency_eV": 5.72, "rms_fermi_velocity_1e5_m_per_s": 4.77, "resistivity_times_mean_free_path_1e-16_ohm_m2": 9.39, "lowest_plasma_frequency_eV": 5.41, "highest_plasma_frequency_eV": 5.97, "resistivity_times_mean_free_path_along_best_axis_1e-16_ohm_m2": 8.65, "resistivity_times_mean_free_path_along_worst_axis_1e-16_ohm_m2": 11.0, "spin_polarisation_of_current_percent": 42}, "structure": {"cell": {"a": 3.926, "b": 11.714, "c": 3.556}, "sites": [["Fe", "2a", 0, 0, 0], ["Fe", "4i", 0, 0.3374, 0], ["Rh", "2c", 0.5, 0, 0.5], ["Pd", "4j", 0, 0.1685, 0.5]], "relaxed_in": "r²SCAN", "starting_structure": "a calculated one from the Alexandria database"}, "ground_state": {"method": "r²SCAN", "program": "dft", "energy_above_hull_meV_per_atom": 59, "magnetic_order": "ferromagnetic"}, "notes_on_the_results": {"notes": ["The plasma frequency is 5.97 eV along c, 5.76 along a and 5.41 along b, with a root mean square of 5.72.", "The resistivity times λ is 8.65 × 10⁻¹⁶ Ω m² along a, 8.86 along c and 11.0 along b, with a harmonic mean of 9.39.", "The mean plasma frequency is 4.81 eV for the majority spin and 3.08 eV for the minority spin, which add in squares. In these sums the two spins have 0.12 and 0.63 states per eV and atom, with root-mean-square velocities of 10.1 and 2.80 × 10⁵ m/s. With one relaxation time, the current's spin polarisation is 42%, in favour of the majority spin.", "The remaining notes are on the crystal's structure and ground state.", "The ground state leaves out spin–orbit coupling, which is strong on Rh, and can change or remove the moments, and with them the order and any gap."]}, "run_times": {"this_property": ["r²SCAN single point with band energies, 6 runs (6 atoms, 1,080 k-points, spin-polarised): from 17 s (bands at 399 k-points) to 23 s (bands at 320 k-points) on 16 vCPUs (AMD EPYC), summing to 1.9 min.", "BoltzTraP2, band interpolation and Boltzmann transport, 3 runs (6 atoms, 13 bands): from 25 s (156 irreducible k-points) to 32 s (399 irreducible k-points) on 4 vCPUs (AMD EPYC), summing to 88 s.", "Together these used 37 vCPU-minutes."]}}